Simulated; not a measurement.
{"formula": "InSb", "space_group": "F-43m", "property": "point defect", "of": {"defect": "interstitial Cr"}, "method": {"name": "DD-RSH-CAM supercell at one k-point, with the atoms relaxed from where r²SCAN+rVV10 left them after a search in PBEsol, and corrected for its size, with r²SCAN+rVV10's changes of energy in a larger supercell of 128 atoms", "program": "VASP 6.6.1, with our DFT code for the band gap and the permittivities, and pydefect 0.10.1 for the correction", "known_error": "Only four levels of V to Ni in semiconductors were checked, which were 0.5 eV from measured ones on average and up to 1.2; those tests had no larger supercell and no relaxation in the hybrid. This method failed a later check on impurities in Ge, which was that check's only host with a gap under 1 eV. It missed 3 of 7 measured levels, and we allowed at most a fifth. With each missed one put at a band edge, it was off by 30% of the gap on average, and a guess of mid-gap by 38%. That leaves out 23 more, which it hadn't settled or hadn't been run for."}, "notes": ["Those differ slightly, which adds to the error of any difference between the runs, and can by itself fail a check.", "Charges from +4 to −2 were calculated, in a supercell of 54 atoms whose images lie 13.8 Å apart. There, at one mean-value k-point, away from Γ, VASP relaxed 40 defect structures with PBEsol, and then, with r²SCAN+rVV10, the best at each charge that the defect held. A relaxation stops, often at its first step in the second functional, once it is predicted to gain under 4 meV more in the first or 8 meV in the second, and that gain is counted. One that runs out of steps may have up to 50 meV left. The size correction (after Kumagai and Oba) uses a static permittivity of 16.0, from our DFT code's perturbation theory with r²SCAN. That functional gives this crystal a direct gap of only 0.12 eV, so the permittivity is a rough one, from a coarse k-mesh that avoids the points of high symmetry.", "Where Cr has a partly filled d or f shell, its levels are less sure, since its starting structures and spins come from semilocal functionals, and a hybrid too can misplace such a shell.", "Only its likeliest places were calculated, so a lower one may have been missed. Only the nearest neighbours are listed, so longer bonds may be left out.", "The remaining notes are on the crystal's structure and ground state.", "With spin–orbit coupling a gap in r²SCAN+rVV10 is usually too narrow, so it needn't be nearer the real one than the gap without."], "caution": "Some of these results are doubtful; see the notes after them.", "values": {"host_band_gap_eV": 0.41, "stable_charges": [1, 0], "further_charges_may_be_stable": true, "transition_levels": [{"charges": "+1/0", "above_valence_band_eV": null, "below_conduction_band_eV": null}]}, "structure": {"cell": {"a": 6.521}, "sites": [["In", "4a", 0, 0, 0], ["Sb", "4c", 0.25, 0.25, 0.25]], "relaxed_in": "r²SCAN+rVV10", "starting_structure": "a measured one from the Crystallography Open Database"}, "ground_state": {"method": "r²SCAN+rVV10", "program": "our DFT code", "energy_above_hull_meV_per_atom": 0, "magnetic_order": "none"}, "notes_on_the_results": {"notes": ["VASP then relaxed the perfect cell and ten of the defect's structures in DD-RSH-CAM, on the same lattice but without dispersion forces. The perfect cell's atoms hardly moved. The valence-band top is the perfect cell's highest level, moved by r²SCAN's step from its k-point to the true top, and the gap of 0.4 eV is DD-RSH-CAM's by our DFT code. Spin–orbit coupling is left out, and may narrow that gap by up to a few tenths of an eV. DD-RSH-CAM's share of exact exchange falls from 100% at short range to 6% at long range, which is the inverse of the crystal's electronic permittivity, and is half way between at 0.4 Å.", "With r²SCAN+rVV10, VASP also relaxed the states that are stable or nearly so in a larger supercell, of 128 atoms whose images lie 18.4 Å apart, and corrected them likewise. That changed their energies by +0.01 eV at +2 and −0.01 eV at +1. DD-RSH-CAM wasn't run in that cell, and its energies at those charges are given the same changes.", "As the Fermi level rises through the gap, the defect's charge goes from +1 to 0. (+1/0) isn't settled: at a charge of 0, a further electron may well be held like the one before it, but this method can't show by how much. It isn't known whether the defect can turn negative.", "Counting from the valence-band top, the study from r²SCAN+rVV10's energies, in HSE06's gap of 0.4 eV, has (+1/0) not settled.", "At a charge of +1, with five unpaired electrons and 99% of the atoms' spin on one Cr, it has 4 Sb at 2.86 to 2.89 Å and 6 In at 3.28 to 3.35 Å.", "In DD-RSH-CAM some of the charge is in a band at a charge of +4, +3 and 0, so those are left out.", "The defect's own relaxation in DD-RSH-CAM gained 0.09 eV at +2, 0.02 eV at +1, 0.53 eV at −1 and 0.04 eV at −2.", "These further numbers aren't settled. A state at a charge of 0 isn't counted, since some of the charge is in a band. If it is counted, then by DD-RSH-CAM's own states, at +4, +3, +2, +1, 0, −1 and −2, (+1/0) lies 1.23 eV inside the conduction band. The energy of so spread an electron depends on the cell. At its one k-point, the perfect crystal's lowest empty level lies 1.26 eV above the conduction-band bottom, and the electron gains up to 0.10 eV by exchange with itself.", "The functionals r²SCAN+rVV10, HSE06 and DD-RSH-CAM agree that this defect can turn positive (a donor level), and that it is stable at a charge of +1 and 0. A level counts here however deep it is, and needn't dope the crystal. Further charges may be stable in each. No level has a value in two of them. These results aren't independent: each hybrid starts from r²SCAN+rVV10's structures and spins and tries no other charge, and r²SCAN+rVV10 takes HSE06's band edges.", "The remaining notes are on the crystal's structure and ground state.", "In r²SCAN+rVV10, a gap as narrow as this crystal's is often half the real one, or less."]}, "run_times": {"this_property": ["Our DFT code, r²SCAN DFPT permittivity and Born charges with their ground state (2 atoms, 8×8×8 k-mesh, 13×13×13 k-mesh for the density and further k-points of its own for the field's response): 20 s on 4 vCPUs (Intel Xeon).", "Our DFT code, RPA@r²SCAN dielectric matrix at one q-point with its ground state (2 atoms, 2×2×2 k-mesh, 622 empty bands, 150 eV screening cutoff): 5 s on 4 vCPUs (Intel Xeon).", "Our DFT code, DD-RSH-CAM single point (2 atoms, 6×6×6 k-mesh): 8 s on 16 vCPUs (Intel Xeon).", "Our DFT code, DD-RSH-CAM's screened stand-in single point with band energies (2 atoms, 6×6×6 k-mesh, bands at 2 k-points): 13 s on 16 vCPUs (Intel Xeon).", "Our DFT code, r²SCAN single point, 2 runs (2 atoms): 3 s (8×8×8 k-mesh) and 7 s (5×5×5 k-mesh) on 4 vCPUs (Intel Xeon).", "Our DFT code, r²SCAN single point with band energies, 4 runs (2 atoms, 7×7×7 k-mesh): from 4 s (bands at 4 k-points) to 12 s (bands at 2 k-points) on 4 vCPUs (Intel Xeon), summing to 30 s.", "Our DFT code, HSE06 single point (2 atoms, 6×6×6 k-mesh): 5 s on 16 vCPUs (Intel Xeon).", "Our DFT code, HSE06 single point with band energies, 3 runs (2 atoms, 6×6×6 k-mesh, bands at 2 k-points): 9 to 46 s each on 16 vCPUs (Intel Xeon), summing to 65 s.", "Our DFT code, r²SCAN DFPT permittivity and Born charges with their ground state (2 atoms, 5×5×5 k-mesh): 37 s on 4 vCPUs (Intel Xeon).", "Our DFT code, r²SCAN DFPT Γ-point phonons with their ground state (2 atoms, 5×5×5 k-mesh): 40 s on 4 vCPUs (Intel Xeon).", "pydefect, finite-size charge corrections, 54 runs: 1 to 4 s each on 4 vCPUs, summing to 2.2 min.", "Its runs, timed or not, include those on the perfect crystal, and the semilocal search for the defect's structures."]}}